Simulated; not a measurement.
{"formula": "MnV(PO4)2F2", "space_group": "P-1", "property": "magnetic ground state among collinear orders", "method": {"name": "r²SCAN+U (U = 1.7 eV on Mn and 1 eV on V)", "program": "dft", "known_error": "On oxides and halides with a U in our tests, it told rightly whether a magnet has a net moment or is an antiferromagnet in 158 of 184, missed measured ordered moments by 0.3 μB on average, and gave an order to 10 of 11 that really have none. Its competing phases and elements may have used one too. Put on one zero, their energies agreed within 0.13 meV per atom in nine of ten, but about one magnetic run in fifty ended in another state."}, "notes": ["The moments are spins alone, and a site's is that within a sphere whose radius is about 0.4 of its atom's shortest bond.", "In our tests on oxides, the gap in r²SCAN with a U missed measured ones by 0.5 eV on average, and was about as often too wide as too narrow."], "caution": "Some of these results are doubtful; see the notes after them.", "structure": {"cell": {"a": 5.041, "b": 5.091, "c": 7.235, "alpha": 109.17, "beta": 106.01, "gamma": 93.11}, "sites": [["Mn", "1a", 0, 0, 0], ["V", "1h", 0.5, 0.5, 0.5], ["P", "2i", 0.0772, 0.3747, 0.7471], ["O", "2i", 0.1463, 0.1391, 0.8281], ["O", "2i", 0.156, 0.6645, 0.9146], ["O", "2i", 0.2418, 0.3602, 0.5925], ["O", "2i", 0.2376, 0.6823, 0.3774], ["F", "2i", 0.3843, 0.1936, 0.263]], "relaxed_in": "r²SCAN+U (U = 1.7 eV on Mn and 1 eV on V)", "starting_structure": "a calculated one from the Materials Project"}, "values": {"magnetic_order": "antiferromagnetic", "kind_of_order_is_decided_in_this_method": true, "net_moment_μB_per_formula_unit": 0.0, "site_moments_μB": {"Mn": [3.34, -3.34]}, "list_of_orders": [{"order": "the ground state's order (spins opposed in none of the Mn–Mn pairs at 5.04 Å, none at 5.09 Å and all at 7.24 Å)", "energy_meV_per_magnetic_atom": -1.8}, {"order": "spins opposed in all of the Mn–Mn pairs at 5.04 Å, none at 5.09 Å and none at 7.24 Å", "energy_meV_per_magnetic_atom": -1.7}, {"order": "parallel spins", "energy_meV_per_magnetic_atom": 0}, {"order": "spins opposed in all of the Mn–Mn pairs at 5.04 Å, none at 5.09 Å and all at 7.24 Å", "energy_meV_per_magnetic_atom": 0.5}]}, "ground_state": {"method": "r²SCAN+U", "program": "dft", "energy_above_hull_meV_per_atom": 18}, "notes_on_the_results": {"notes": ["By their coarse meshes of k-points, the list's energies can be several meV off.", "Spins are parallel out to 6.97 Å, and opposed in all of the Mn–Mn pairs at 7.24 Å and in half at 7.36 Å. The spins form alternating (001) layers, 6.5 Å apart.", "This is the lowest state found from eight collinear starts. The list's distances and energies, per Mn, are from rougher runs with fewer k-points, on the structure relaxed from parallel spins. With the full k-points, and relaxed only where that promised a gain, this state lies 1.8 meV per Mn below parallel spins. Relaxing this order promised next to no gain, so its structure is the one to which the parallel start relaxed. The list leaves out further states, from +1.7 up.", "The electrons with a U may settle in several states, and this is the lowest that a search found in this cell."]}}